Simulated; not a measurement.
{"formula": "Ge7Si25", "space_group": "P1", "property": "refractive index and optical absorption", "method": {"name": "r²SCAN by independent particles, moved to HSE06's gap, without excitons, local fields, phonons or spin–orbit coupling", "program": "dft", "known_error": "In our tests on 54 crystals with direct gaps over 1.2 eV, it missed the refractive index measured below the gap by 3% on average, while Abbe numbers were about a quarter too high, and absorption near the edge was often only half the measured."}, "notes": ["The onsets share the error of HSE06's gap. In our tests on 150 semiconductors to which it gave 1 to 4 eV, HSE06 missed the measured gap by 0.3 eV on average, and was up to about 1 eV too narrow in ionic ones.", "Coordinates of k are in the reciprocal axes of the conventional cell."], "caution": "Some of these results are doubtful; see the notes after them.", "values": {"refractive_index_at_long_wavelengths": 3.4, "electronic_permittivity": 11.6, "refractive_index_at_589_nm": 3.88, "refractive_index_at_589_nm_by_polarisation": {"at 23° from c": 3.88, "at 19° from b": 3.88, "at 18° from a": 3.89}, "birefringence_at_long_wavelengths": 0.004, "birefringence_at_589_nm": 0.012, "abbe_number": null, "onset_of_direct_absorption_at_1_per_μm_eV": 2.53, "onset_above_band_gap_eV": 1.45, "onset_of_direct_absorption_at_10_per_μm_eV": 3.05, "direct_absorption_at_589_nm_per_μm": 0.31, "efficiency_of_an_ideal_solar_cell_0.5_μm_thick_by_direct_absorption_percent": 6.9}, "structure": {"cell": {"a": 7.762, "b": 8.678, "c": 11.641, "alpha": 72.64, "beta": 89.99, "gamma": 63.43}, "sites": [["Ge", "1a", 0, 0, 0], ["Ge", "1a", 0.0593, 0.3836, 0.7464], ["Ge", "1a", 0.2248, 0.0622, 0.8714], ["Ge", "1a", 0.2858, 0.4427, 0.6184], ["Ge", "1a", 0.4082, 0.192, 0.1218], ["Ge", "1a", 0.4717, 0.5658, 0.8714], ["Ge", "1a", 0.6603, 0.6899, 0.1243], ["Si", "1a", 0.0321, 0.9415, 0.6216], ["Si", "1a", 0.0967, 0.3131, 0.3735], ["Si", "1a", 0.125, 0.759, 0.4949], ["Si", "1a", 0.1604, 0.6853, 0.1262], ["Si", "1a", 0.1873, 0.1282, 0.248], ["Si", "1a", 0.2481, 0.5073, 0.9973], ["Si", "1a", 0.3151, 0.8792, 0.7421], ["Si", "1a", 0.3443, 0.8178, 0.3715], ["Si", "1a", 0.3796, 0.2497, 0.4948], ["Si", "1a", 0.4379, 0.627, 0.2498], ["Si", "1a", 0.5059, 0.0036, 0.9955], ["Si", "1a", 0.5351, 0.9399, 0.6202], ["Si", "1a", 0.5686, 0.3757, 0.7459], ["Si", "1a", 0.5973, 0.315, 0.3726], ["Si", "1a", 0.6262, 0.7543, 0.4951], ["Si", "1a", 0.6923, 0.1286, 0.2484], ["Si", "1a", 0.7194, 0.066, 0.8695], ["Si", "1a", 0.7557, 0.5013, 0.9983], ["Si", "1a", 0.7794, 0.4431, 0.6192], ["Si", "1a", 0.8137, 0.8787, 0.7462], ["Si", "1a", 0.8465, 0.8165, 0.3722], ["Si", "1a", 0.877, 0.2529, 0.4975], ["Si", "1a", 0.9078, 0.1923, 0.1239], ["Si", "1a", 0.9444, 0.6247, 0.2514], ["Si", "1a", 0.9684, 0.5701, 0.8739]], "relaxed_in": "r²SCAN", "starting_structure": "a calculated one from the Open Quantum Materials Database"}, "ground_state": {"method": "r²SCAN", "program": "dft", "energy_above_hull_meV_per_atom": 6, "magnetic_order": "none"}, "notes_on_the_results": {"notes": ["Every transition is moved up by 0.35 eV, which makes the least direct gap 1.19 eV, as in HSE06. The band gap in HSE06 is 1.08 eV, and without phonons nothing is absorbed between the two.", "The transition across r²SCAN's least direct gap, at a point near k = (0.02, 0.02, 0.1), is forbidden or nearly so: its Kane energy 2|p|²/m is under 0.01 eV. The first transition at that point whose mean Kane energy is 1 eV or more lies 1.86 eV higher.", "Direct absorption that is under 1 per μm, but can still matter in a thick piece, begins at the least direct gap of 1.19 eV.", "Some polarisation reaches 1 per μm at 2.39 eV, and at 2.58 eV all of them do, a spread of 0.19 eV. The first polarisation lies at 16° from a and the last at 38° from b, 88° apart.", "Up to 8 eV, the mean ε₂, smoothed, has a peak of 45 at 4.4 eV.", "Light of 589 nm lies above the direct gap, so the index there is the real part of a complex one, which we haven't tested and which can change fast with the wavelength. The mean index rises by 0.4787 from 656 to 486 nm, for an Abbe number of 6.0, which doesn't count, since the crystal absorbs at or near those wavelengths.", "Sunlight (AM1.5G) offers 44.5 mA/cm² above the band gap of 1.08 eV, of which a film 500 nm thick on a mirror, with no reflection at its front, absorbs 10.1 by direct transitions. With only the radiative loss of a perfect absorber with that gap, a film's efficiency would be 6.9%.", "The remaining notes are on the crystal's structure and ground state.", "At its size, the gap in r²SCAN is typically 20 to 40% too narrow, by our tests, and can be under half the real one."]}, "run_times": {"this_property": ["HSE06 single point with band energies (32 atoms, 18 k-points, bands at 6 k-points): 61 s on 32 vCPUs (AMD EPYC).", "r²SCAN single point with independent-particle optics, 2 runs (32 atoms, 60 k-points): 46 s (1 k-point for the optics, 45 empty bands) and 29 min (126 empty bands) on 16 vCPUs (AMD EPYC).", "Together these used 8.4 vCPU-hours."]}}